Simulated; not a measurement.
{"formula": "FeMoO4F", "space_group": "C2/c", "property": "electric field gradients and quadrupole couplings", "method": {"name": "r²SCAN+U (U = 2.5 eV on Fe and 2.7 eV on Mo)", "program": "dft", "known_error": "In our tests on 74 crystals, none a known magnet or with a U, 83 quadrupole couplings lay typically 10% from the measured ones, but small ones can be far off, and in four salts with nearly degenerate d orbitals Fe's Mössbauer splittings were mostly 1.6 to 3 times too large."}, "notes": ["The gradients are for atoms at rest. Vzz is the tensor's principal value of largest size. A coupling is the size of eQVzz/h, for the isotope's tabulated quadrupole moment Q (Stone, IAEA, INDC(NDS)-0833, 2021). A site's number counts its element's sites in the structure's order.", "The gradients are those of the magnetic state, whose order, uneven filling of the orbitals or slight distortion can give a site a gradient or an asymmetry that the structure's symmetry forbids. Where it makes a site's atoms differ, the largest is given. An NQR line leaves out the hyperfine field of that order, which would split it.", "The remaining notes are on the crystal's structure and ground state.", "In our tests on oxides, the gap in r²SCAN with a U missed measured ones by 0.5 eV on average, and was about as often too wide as too narrow.", "r²SCAN+U can choose the wrong magnetic order, or give one to a crystal that really has none."], "structure": {"cell": {"a": 7.897, "b": 7.713, "c": 7.639, "beta": 119.96}, "sites": [["Fe", "4a", 0, 0, 0], ["Mo", "4e", 0, 0.3851, 0.25], ["O", "8f", 0.0193, 0.2504, 0.4459], ["O", "8f", 0.2113, 0.4843, 0.8446], ["F", "4e", 0, 0.9419, 0.25]], "relaxed_in": "r²SCAN+U (U = 2.5 eV on Fe and 2.7 eV on Mo)", "starting_structure": "a calculated one from the Open Quantum Materials Database"}, "values": {"sites": {"Fe": {"Vzz_1e21_V_per_m2": 2.46, "asymmetry": 0.72}, "Mo": {"Vzz_1e21_V_per_m2": -3.94, "asymmetry": 0.53, "isotope": "95Mo", "quadrupole_coupling_size_MHz": 2.1, "highest_NQR_line_MHz": 0.6}, "O1": {"Vzz_1e21_V_per_m2": 3.89, "asymmetry": 0.42, "Vzz_axis": "at 28° to its shortest bond (to Mo)", "isotope": "17O", "quadrupole_coupling_size_MHz": 2.41, "highest_NQR_line_MHz": 0.699}, "O2": {"Vzz_1e21_V_per_m2": 4.19, "asymmetry": 0.04, "Vzz_axis": "at 19° to its shortest bond (to Mo)", "isotope": "17O", "quadrupole_coupling_size_MHz": 2.6, "highest_NQR_line_MHz": 0.778}, "F": {"Vzz_1e21_V_per_m2": 11.8, "asymmetry": 0.14}}}, "ground_state": {"method": "r²SCAN+U", "program": "dft", "energy_above_hull_meV_per_atom": 3, "magnetic_order": "antiferromagnetic"}, "notes_on_the_results": {"notes": ["By Löwdin's projections, O1's p orbital along the axis of Vzz holds 1.56 electrons, and the two across it 1.66 each on average; O2's p orbital along the axis of Vzz holds 1.55 electrons, and the two across it 1.67 each on average. These counts move charge from anions to cations, so they compare only between sites with like neighbours, and to about 0.03 electron. In our tests an imbalance of under 0.2 electron followed the gradient poorly.", "The remaining notes are on the crystal's structure and ground state.", "The crystal's relaxation began in space group P-1 with 14 atoms in the primitive cell, and ended within 0.03 Å of the higher symmetry of space group C2/c."]}, "run_times": {"this_property": ["r²SCAN+U single point with electric field gradients (28 atoms, 90 k-points, spin-polarised): 26 s on 16 vCPUs (AMD EPYC).", "r²SCAN+U single point (28 atoms, 90 k-points, spin-polarised): 31 s on 16 vCPUs (AMD EPYC).", "Together these used 15 vCPU-minutes."]}}